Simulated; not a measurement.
{"formula": "CeSI", "space_group": "Pbca", "property": "magnetic ground state among collinear orders", "method": {"name": "r²SCAN+rVV10", "program": "dft", "known_error": "On compounds of Ce, Yb and the actinides in our tests, it told rightly whether a magnet has a net moment or is an antiferromagnet in 29 of 41, and gave moments to 30 of 43 that have no magnetic order. Its competing phases and elements may have used any of our builds. Put on one zero, their energies agreed within 0.13 meV per atom in nine of ten, but about one magnetic run in fifty ended in another state."}, "notes": ["The moments are spins alone, and a site's is that within a sphere whose radius is about 0.4 of its atom's shortest bond.", "The values with spin–orbit coupling rest on a further run, with no atom moved and the spins started along c. All the others leave it out. A small change in Ce's spin doesn't show that the coupling matters little.", "A real form can lie above another if it is made at high pressure or temperature. DFT can also misrank two forms, as r²SCAN puts rutile above anatase, and hcp Co above bcc.", "r²SCAN leaves the 4f electron of trivalent Ce at the Fermi level, which can make an insulator a metal. A partly filled 4f shell has several states in r²SCAN, and a calculation can end in one that is up to 0.1 eV per atom above the lowest.", "The moment on Ce is the spin alone, without the orbital moment, which opposes the spin and is usually larger."], "caution": "Some of these results are doubtful; see the notes after them.", "structure": {"cell": {"a": 7.041, "b": 14.353, "c": 7.34}, "sites": [["Ce", "8c", 0.2425, 0.0839, 0.0289], ["S", "8c", -0.0004, 0.5242, 0.7576], ["I", "8c", 0.1835, 0.6989, 0.4072]], "relaxed_in": "r²SCAN+rVV10", "starting_structure": "a measured one from the Crystallography Open Database"}, "values": {"magnetic_order": "ferromagnetic", "kind_of_order_is_decided_in_this_method": false, "net_moment_μB_per_formula_unit": 1.0, "magnetisation_T": 0.13, "site_moments_μB": {"Ce": 0.99}, "with_spin_orbit": {"sizes_of_spin_moments_μB": {"Ce": 0.98}, "net_spin_moment_μB_per_formula_unit": 0.99}, "without_it_on_the_same_k_points": {"sizes_of_spin_moments_μB": {"Ce": 0.99}, "net_spin_moment_μB_per_formula_unit": 1.0}, "list_of_orders": [{"order": "spins opposed in none of the Ce–Ce pairs at 4.20 Å, none at 4.39 Å, none at 5.40 Å, all at 5.94 Å and all at 6.02 Å", "energy_meV_per_magnetic_atom": -3.9}, {"order": "spins opposed in none of the Ce–Ce pairs at 4.20 Å, all at 4.39 Å, all at 5.40 Å, all at 5.94 Å and none at 6.02 Å", "energy_meV_per_magnetic_atom": -3.3}, {"order": "spins opposed in all of the Ce–Ce pairs at 4.20 Å, none at 4.39 Å, all at 5.40 Å, none at 5.94 Å and all at 6.02 Å", "energy_meV_per_magnetic_atom": -3.1}, {"order": "spins opposed in all of the Ce–Ce pairs at 4.20 Å, all at 4.39 Å, none at 5.40 Å, all at 5.94 Å and all at 6.02 Å", "energy_meV_per_magnetic_atom": -3.0}, {"order": "parallel spins", "energy_meV_per_magnetic_atom": 0}]}, "ground_state": {"method": "r²SCAN+rVV10", "program": "dft", "energy_above_hull_meV_per_atom": 6}, "notes_on_the_results": {"notes": ["By their coarse meshes of k-points, the list's energies can be several meV off.", "The crystal lies 6 meV per atom above another structure of this formula, one built by analogy with a form of SmSI, in space group R-3m.", "The magnetic order is undecided, since the lowest states are too close to rank with confidence. One of them has opposed spins and no net moment, and the values are for another. The pairs that S bridges at over 140° are Ce–S–Ce at 5.40 Å (145°).", "This is the lowest state found from 34 collinear starts. The list's distances and energies, per Ce, are from rougher runs with fewer k-points, on the structure relaxed from parallel spins. With the full k-points, and relaxed only where that promised a gain, the best other state lies 0.3 meV per Ce higher. The list leaves out further states, from −3.0 up.", "Beside the open 4f shell of trivalent Ce, the gap in r²SCAN+rVV10 usually opens at the 4f levels, and one of this size was typically a third of HSE06's in our tests."]}}